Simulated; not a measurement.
{"formula": "HfSe2S", "space_group": "P2_1/m", "property": "surface energy and band edges", "of": {"face": "(0 0 1)", "termination": "2 Se, with Hf at 1.65 Å beneath it as cut"}, "method": {"name": "r²SCAN+rVV10 on a slab, with HSE06 for the band edges that are marked so", "program": "dft", "known_error": "In our tests on ten faces, ionisation energies were on average 0.4 eV off in HSE06 and 0.8 in r²SCAN, and up to 1.1 and 1.7 too low (MgO), and seven faces' affinities 0.3 and 0.4 eV off on average, and up to 0.9 and 1.2; the surface energy is untested."}, "notes": ["Layers, chains or molecules can stay where the learned potential left them, with forces under the limit, so the outer atoms' moves are unsure.", "The cut breaks no bond between nearest neighbours.", "The slab is bare and stoichiometric. A learned potential (PET-OMat) chose its cut and starting positions, from which r²SCAN+rVV10 relaxed it, with its middle held. A reconstruction may have been missed.", "The values leave out spin–orbit coupling."], "caution": "Some of these results are doubtful; see the notes after them.", "values": {"surface_energy_J_per_m2": 0.18, "cleavage_energy_meV_per_A2": 22.6, "ionisation_energy_eV": 5.78, "electron_affinity_eV": 5.19, "ionisation_energy_hse06_eV": 6.05, "electron_affinity_hse06_eV": 4.97, "gap_at_face_eV": 0.59, "tensile_surface_stress_averaged_over_directions_N_per_m": 0.1, "outer_atoms_move_out_from_slab_middle_A": {"Se": 0.01}}, "structure": {"cell": {"a": 5.252, "b": 3.671, "c": 9.333, "beta": 97.67}, "sites": [["Hf", "2e", 0.2165, 0.25, 0.3534], ["Se", "2e", 0.0535, 0.25, 0.8219], ["Se", "2e", 0.6078, 0.25, 0.8287], ["S", "2e", 0.7377, 0.25, 0.4511]], "relaxed_in": "r²SCAN+rVV10", "starting_structure": "a calculated one from the Open Quantum Materials Database", "slab": {"atoms": 24, "thickness_A": 27.7, "surface_cell": {"a": 3.67, "b": 5.25, "gamma": 90.0}}}, "ground_state": {"method": "r²SCAN+rVV10", "program": "dft", "energy_above_hull_meV_per_atom": 0, "magnetic_order": "none"}, "notes_on_the_results": {"notes": ["The final run, on a finer mesh than the relaxation's, leaves forces of up to 0.10 eV/Å, so the moves are rough.", "The remaining notes are on the crystal's structure and ground state.", "At its size, the gap in r²SCAN+rVV10 is typically 20 to 40% too narrow, by our tests, and can be under half the real one."]}, "run_times": {"this_property": ["The learned potential PET-OMat, first guess at the structure, which DFT may not use (8 atoms): 9 s on 4 vCPUs (AMD EPYC).", "The learned potential PET-OMat, screening and relaxations of candidate slabs, 3 runs (at most 128 atoms): from 23 s (1 face) to 1.9 min (14 faces) on 16 vCPUs (Intel Xeon), summing to 2.8 min.", "r²SCAN+rVV10 relaxation in a fixed cell, 2 runs (cell with vacuum): 50 s (16 atoms, 30 k-points, 4 steps) and 67 s (24 atoms, 18 k-points, 5 steps) on 4 vCPUs (Intel Xeon).", "r²SCAN+rVV10 relaxation in a fixed cell (24 atoms, 18 k-points, cell with vacuum, 6 steps): 4 s on one H100 GPU.", "r²SCAN+rVV10 single point, 6 runs: from 11 s (8 atoms, 168 k-points) to 66 s (24 atoms, 32 k-points, cell with vacuum) on 4 vCPUs, summing to 2.9 min.", "r²SCAN+rVV10 relaxation in a fixed cell, 5 runs (cell with vacuum): from 22 s (24 atoms, 30 k-points, 2 steps) to 60 s (40 atoms, 18 k-points, 5 steps) on 16 vCPUs, summing to 3.6 min.", "r²SCAN+rVV10 single point, 5 runs (cell with vacuum): from 26 s (24 atoms, 48 k-points) to 58 s (40 atoms, 24 k-points) on 16 vCPUs (Intel Xeon), summing to 3.8 min.", "r²SCAN+rVV10 single point, 4 runs (cell with vacuum): from 23 s (16 atoms, 20 k-points) to 54 s (24 atoms, 10 k-points) on 4 vCPUs (Intel Xeon), summing to 2.8 min.", "r²SCAN+rVV10 single point with band energies, 4 runs (cell with vacuum): from 46 s (24 atoms, 48 k-points, bands at 33 k-points) to 2.2 min (32 atoms, 32 k-points, bands at 21 k-points) on 16 vCPUs (Intel Xeon), summing to 6.0 min.", "r²SCAN+rVV10 single point with band energies, 2 runs (8 atoms, bands at 1 k-point): 11 s (80 k-points) and 15 s (120 k-points) on 4 vCPUs (Intel Xeon).", "HSE06 single point with band energies (8 atoms, 80 k-points, bands at 2 k-points): 19 s on 16 vCPUs (AMD EPYC).", "HSE06 single point, 4 runs (cell with vacuum): from 48 s (16 atoms, 20 k-points) to 2.1 min (24 atoms, 10 k-points) on 16 vCPUs (Intel Xeon), summing to 6.6 min.", "Together these used 6.7 vCPU-hours and 4 s of an H100.", "These runs were for 4 cuts of its faces together."]}}